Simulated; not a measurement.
{"formula": "AgPd3S4", "space_group": "P4_2/m", "property": "band gap", "method": {"name": "HSE06, without phonons or spin–orbit coupling", "program": "dft", "known_error": "In our tests HSE06 closed several narrow gaps, of up to 0.3 eV, and an optical one of 0.75 eV. A zero can also be false where the real crystal has a lower symmetry."}, "notes": ["The calculation keeps the crystal's symmetry, so it could miss a gap that needs orbitals or charges to order, or atoms to pair.", "The remaining notes are on the crystal's structure and ground state.", "r²SCAN puts Cu's and Ag's filled d levels too high, so such a compound's gap is typically 0.6 to 1.1 eV too narrow, and can close."], "values": {"band_gap_eV": 0.0}, "structure": {"cell": {"a": 6.662, "c": 6.599}, "sites": [["Ag", "2e", 0, 0, 0.25], ["Pd", "2c", 0, 0.5, 0], ["Pd", "4j", 0.4576, 0.2728, 0], ["S", "8k", 0.1957, 0.3245, 0.2328]], "relaxed_in": "r²SCAN", "starting_structure": "a calculated one, made by putting other elements into a structure from the Materials Project or the Crystallography Open Database and relaxing it with the learned potential PET-OMat"}, "ground_state": {"method": "r²SCAN", "program": "dft", "energy_above_hull_meV_per_atom": 23, "band_gap_eV": 0.0, "magnetic_order": "none"}, "run_times": {"this_property": ["HSE06 single point with band energies (16 atoms, 54 k-points, bands at 9 k-points): 2.0 min on 16 vCPUs (AMD EPYC).", "HSE06 single point (16 atoms, 54 k-points): 71 s on 16 vCPUs (AMD EPYC).", "Together these used 50 vCPU-minutes."]}}